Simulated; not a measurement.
{"formula": "In2S3", "space_group": "I4_1/amd", "property": "point defect", "of": {"defect": "Zr on In's site", "site": ["In", "16h", 0, 0.018, 0.6679]}, "method": {"name": "r²SCAN supercell at one k-point, searched from several starting structures in PBEsol, corrected for its size, and set against HSE06's band edges", "program": "VASP 6.6.1, with our DFT code for the band edges and the permittivity, and pydefect 0.10.1 for the correction", "known_error": "Twenty donors' levels were 0.15 eV from measured ones on average, but the seven deeper than 0.1 eV were 0.4 off and the worst 1.4; formation energies were 0.5 eV off for Schottky and Frenkel pairs, nearly all in halides, and a like calculation of neutral oxygen vacancies was 0.8 eV off."}, "notes": ["Charges from +1 to −1 were calculated, in a supercell of 80 atoms whose images lie 10.9 Å apart. There, at one mean-value k-point, away from Γ, VASP relaxed twelve defect structures with PBEsol, and then, with r²SCAN, the best at each charge that the defect held. A relaxation stops, often at its first step in the second functional, once it is predicted to gain under 4 meV more in the first or 8 meV in the second, and that gain is counted. One that runs out of steps may have up to 50 meV left. The size correction (after Kumagai and Oba) uses a static permittivity of 12.2 to 12.8 by axis. Of three sites it is on the one that is lowest at a charge of +1, by 0.02 and 0.51 eV in PBEsol. Its other charges were started only there, and on another site its levels may differ.", "Only the nearest neighbours are listed, so longer bonds may be left out.", "The remaining notes are on the crystal's structure and ground state.", "The gap in r²SCAN is typically 20 to 30% too narrow, by our tests."], "caution": "Some of these results are doubtful; see the notes after them.", "values": {"host_band_gap_eV": 1.87, "stable_charges": [1, 0], "further_charges_may_be_stable": true, "transition_levels": [{"charges": "+1/0", "above_valence_band_eV": 1.85, "below_conduction_band_eV": 0.02, "kind": "shallow donor"}], "formation_energy_with_fermi_level_at_valence_band_top_eV": {"+1": -1.19, "0": 0.66}, "formation_energy_with_fermi_level_in_mid_gap_eV": -0.26, "growth_for_these_energies": {"favours_the_defect": "most", "chemical_potentials_from_elements_at_0_K_eV": {"Zr": -3.33, "In": -0.38}, "in_equilibrium_with": ["solid InS from the Materials Project", "solid ZrS₂ from the Materials Project"]}}, "structure": {"origin_choice": 2, "cell": {"a": 7.678, "c": 32.653}, "sites": [["In", "8c", 0, 0, 0], ["In", "8e", 0, 0.25, 0.2045], ["In", "16h", 0, 0.018, 0.6679], ["S", "16h", 0, 0.0066, 0.7493], ["S", "16h", 0, 0.0118, 0.0778], ["S", "16h", 0, 0.0217, 0.4129]], "relaxed_in": "r²SCAN", "starting_structure": "a measured one from the Crystallography Open Database"}, "ground_state": {"method": "r²SCAN", "program": "our DFT code", "energy_above_hull_meV_per_atom": 0, "magnetic_order": "none"}, "notes_on_the_results": {"notes": ["Aligned by the mean electrostatic potential, HSE06's valence-band top lies 0.39 eV below r²SCAN's, and its conduction-band bottom 0.08 eV above r²SCAN's, whose gap is 1.40 eV with the supercell's settings. Unless it is said below, a deep level stays put while those edges move, so its depth changes by that edge's shift.", "The level (+1/0) is shallow: no deeper state of its electron was found by a search that began in PBEsol, and a hydrogen-like model with a calculated band mass of 0.2 free-electron masses binds it by roughly 0.017 eV.", "At a charge of +1, it has 6 S at 2.48 to 2.75 Å, where In had 6 S at 2.56 to 2.71 Å.", "Where Zr has a partly filled d or f shell, its levels are less sure, since r²SCAN misplaces such a shell. At a charge of −1 the extra electrons spread widely from each of the search's usual starting structures that settled in PBEsol, whose conduction band lies too low. So four distorted starting structures were relaxed again at a k-point where that band lies 0.54 eV higher. None gave a settled structure with those electrons localised in the gap. A DX centre isn't ruled out.", "With the Fermi level less than 1.19 eV above the valence-band top its energy is below zero, so it would form until it had pushed the Fermi level back."]}, "run_times": {"this_property": ["Our DFT code, r²SCAN single point (40 atoms, 9 k-points): 25 s on 4 vCPUs (Intel Xeon Platinum 8259CL).", "Our DFT code, HSE06 single point with band energies (40 atoms, 9 k-points, bands at 1 k-point): 75 s on 32 vCPUs (AMD EPYC).", "Our DFT code, r²SCAN single point with band energies (40 atoms, 25 k-points, bands at 4 k-points): 55 s on 4 vCPUs (Intel Xeon Platinum 8259CL).", "Our DFT code, r²SCAN DFPT Γ-point phonons, permittivity and Born charges with their ground state (40 atoms, 25 k-points, further k-points of its own for the field's response): 10 s on one H100 GPU.", "pydefect, finite-size charge corrections, 19 runs: 2 to 6 s each on 4 vCPUs (AMD EPYC), summing to 68 s.", "Its runs, timed or not, include those on the perfect crystal, and any on an element, but not those behind its hull of competing phases."]}}